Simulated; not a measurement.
{"formula": "ZrV2Al5", "space_group": "I4/mmm", "property": "plasma frequency and Fermi velocity", "method": {"name": "r²SCAN", "program": "The DFT code and BoltzTraP2 26.3.1", "known_error": "In our tests on 28 metals, its plasma frequencies missed the measured ones by 13% in the median and were mostly too high, most of all in the magnets Fe and FeSn, at 1.7 and 2.6 times the measured."}, "notes": ["BoltzTraP2 interpolated the bands from 918 irreducible k-points. The sums over the Fermi surface are at 300 K, without spin–orbit coupling. The plasma frequency is Drude's, unscreened. All electrons are taken to have one mean free path λ, which isn't calculated. Correlations that make electrons heavier are left out.", "These are the figures of the magnetic order that is given, and can change much with that order."], "caution": "The crystal's structure or ground state is in some doubt; see the notes after the results.", "values": {"plasma_frequency_eV": 3.0, "rms_fermi_velocity_1e5_m_per_s": 2.96, "resistivity_times_mean_free_path_1e-16_ohm_m2": 18.6, "lowest_plasma_frequency_eV": 2.19, "highest_plasma_frequency_eV": 3.33, "resistivity_times_mean_free_path_along_best_axis_1e-16_ohm_m2": 15.4, "resistivity_times_mean_free_path_along_worst_axis_1e-16_ohm_m2": 32.4}, "structure": {"cell": {"a": 3.931, "c": 16.265}, "sites": [["Zr", "2a", 0, 0, 0], ["V", "4e", 0, 0, 0.2458], ["Al", "2b", 0, 0, 0.5], ["Al", "8g", 0, 0.5, 0.1336]], "relaxed_in": "r²SCAN", "starting_structure": "a calculated one from the Alexandria database"}, "ground_state": {"method": "r²SCAN", "program": "dft", "energy_above_hull_meV_per_atom": 51, "magnetic_order": "antiferromagnetic"}, "notes_on_the_results": {"notes": ["The plasma frequency is 3.33 eV in the ab plane and 2.19 along c, with a root mean square of 3.00. On their own k-mesh, these sums have 0.62 states per eV and atom at the Fermi level.", "The resistivity times λ is 15.4 × 10⁻¹⁶ Ω m² in the ab plane and 32.4 along c, with a harmonic mean of 18.6.", "The remaining notes are on the crystal's structure and ground state.", "Only some starts reach its moments, and DFT often gives such a metal moments that the real one lacks, so this one's may not be real."]}, "run_times": {"this_property": ["r²SCAN single point with band energies, 7 runs (8 atoms, 784 k-points, spin-polarised): from 13 s (bands at 65 k-points) to 35 s (bands at 918 k-points) on 16 vCPUs (AMD EPYC), summing to 2.8 min.", "BoltzTraP2, band interpolation and Boltzmann transport, 4 runs (8 atoms, 10 bands): from 5 s (65 irreducible k-points) to 9 s (918 irreducible k-points) on 4 vCPUs (Intel Xeon), summing to 25 s.", "Together these used 47 vCPU-minutes."]}}